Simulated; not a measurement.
{"formula": "Fe2CoPt6", "space_group": "Fmmm", "property": "Bader charges", "method": {"name": "r²SCAN, with Bader's analysis of the density", "program": "our DFT code", "known_error": "In our tests on over 100 crystals, our DFT code's and VASP's mean charges of an element differed by 0.01 e in the median, and by about 0.3 e at most, in perchlorates, where our DFT code's match a calculation with all the electrons."}, "notes": ["A Bader charge is not an oxidation state: in a salt it's usually smaller, and in an alloy it also counts how the atoms share the space.", "Our own script averages the atoms' charges, and gives any maximum of the density on a bond between two like atoms of a non-metal or metalloid to those atoms.", "Electrons between the atoms, as in an electride, count as an atom's unless the density has a maximum there.", "The values leave out spin–orbit coupling.", "The remaining notes are on the crystal's structure and ground state.", "r²SCAN can give a metal moments that are too large, or that the real one lacks, and can choose the wrong order."], "values": {"mean_charges_e": {"Fe": 0.94, "Co": 0.57, "Pt": -0.41}, "mean_basin_volumes_Å3": {"Fe": 9.4, "Co": 9.9, "Pt": 16.7}}, "structure": {"cell": {"a": 3.885, "b": 11.332, "c": 11.687}, "sites": [["Fe", "8i", 0, 0, 0.3411], ["Co", "4a", 0, 0, 0], ["Pt", "8h", 0, 0.3407, 0], ["Pt", "16m", 0, 0.1554, 0.1674]], "relaxed_in": "r²SCAN", "starting_structure": "a calculated one from the Alexandria database"}, "ground_state": {"method": "r²SCAN", "program": "our DFT code", "energy_above_hull_meV_per_atom": 0, "magnetic_order": "ferromagnetic"}, "run_times": {"this_property": ["Our DFT code, r²SCAN single point with Bader charges (9 atoms, 648 k-points, spin-polarised): 42 s on 16 vCPUs (AMD EPYC)."]}}